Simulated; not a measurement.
{"step": "Ru(cymene)(tmm)* → Ru(CH2C(CH)CH2)(cymene)* + H*", "covered_by": "O*, 8 in the cell, or 5.0 a nm²", "abbreviations": {"tmm": "trimethylenemethane, C4H6", "cymene": "p-cymene, C10H14"}, "face": "Ru(0001)", "about": "Part of a network of reactions for the thermal atomic layer deposition of Ru on itself. The slab was cut from the crystal at rev-vdW-DF2's lattice (a = 2.711, c = 4.276 Å), and is 6.4 Å thick, with its lowest 50% of atoms held. In rev-vdW-DF2's tests of this slab with Cl, CO and an adatom, a finer k-mesh than the energies' moved an energy of adsorption by up to 0.01 eV (0.5%), a wider cell (where the site was the same) by 0.01 eV (0.6%), and more held layers by 0.07 eV (3.3%), where the percentages are of those energies' mean size.", "method": "Plane-wave PAW DFT in our DFT code. rev-vdW-DF2 made the structures and vibrations, from starts that learned potentials proposed, and r²SCAN+rVV10, optB88-vdW and RPBE are single points on those structures. optB88-vdW is close kin to rev-vdW-DF2, so their agreement shows little. RPBE has no dispersion, so it binds large fragments too weakly, to the slab and to each other. A star marks what is adsorbed. Energies are electronic, with no zero-point energy unless they say so. PET-MAD ran with D3 dispersion. The slab is Ru100, with its lowest 50 atoms held, in a cell of 1.59 nm² by 25 Å, with a dipole correction. Its k-mesh is 2×2 shifted for structures and 3×3 shifted for energies, which are extrapolated from a Gaussian smearing of 0.2 eV. Each energy had a search for lower electronic states. rev-vdW-DF2's also tested for a magnet, and the other methods have spin only where it found one. In a bond or a structure the slab's atoms are marked (s) and the layer's (l), and z is from the slab's highest atom under the layer alone. Atoms count as bonded within 1.22 times the sum of their covalent radii plus 0.1 Å, and hollows of different stacking aren't told apart. Wavenumbers are with the slab held still, so by the reduced mass the stretch of a bond to one of its atoms is too low, by up to about half where that atom is much the lighter. The layer is held still too, so the stretch of a heavy atom's bond to one of its light atoms can be several times too low. The layer's copies are spectators, and whatever the equation names is added to them. Every structure has that same count, which stay whole on the slab but are arranged anew, and its energy is taken against the layer alone, as its own search arranged it, which needn't be the lowest way. What is added can squeeze the spectators into the rest of a small cell, which can cost more than on a wide face at this coverage. Only a metal atom that is added, bare or in a complex, may bond to spectators, and not if one of its ligands is their like. Any other bond to one counts as another species, and so as another step. Whether such a layer would form, or last at a process's temperature, isn't tested here. Each reactant and product is at its lowest found, in a cell of its own with the whole layer. But Ru(cymene)(tmm)* was sought by landing the free molecule, so a lower form may lie behind a barrier. A path may pass through such a form, and the values still count from the given one.", "the_layer_alone_in_rev-vdW-DF2": {"copies_by_their_bonds": {"O to 3 Ru": 8}}, "search": "The learned potential PET-MAD began 18 scans and 40 guesses with the bonds half made, tried tops in 144 further arrangements of the spectators, and refined the lowest. DFT tried 1 of its lowest paths, and a lower one may exist. Moves between sites, of the spectators too, are taken to be faster than the step.", "known_errors": ["Against 15 barriers of small molecules on Ru, Rh, Ir and NiAl, derived from measurements (three are those of functionals that match molecular beams, one of them RPBE), the mean absolute error was 0.41 eV (46% of the mean size) in rev-vdW-DF2, 0.50 (55%) in r²SCAN+rVV10, 0.35 (39%) in optB88-vdW and 0.16 (18%) in RPBE. On average rev-vdW-DF2 put the 7 from the gas 0.56 eV (77%) too low, the 5 splittings on the surface 0.29 eV (31%) too low and the 3 recombinations 0.28 eV (22%) too high. In rev-vdW-DF2, 29 differences between them of over 0.2 eV (0.87 on average) were 58% off, and 86% had the right sign. So rev-vdW-DF2 missed our pass mark (0.2 eV and 25%, with differences under 50% off and 85% right in sign). RPBE met it. Trends between faces are barely tested. No measured case had a halogen, a precursor or a large ligand, or was on Mo or a silicide.", "In all 26 whole reactions that were checked against tabulated enthalpies (of metal halides, carbonyls and RuO₄), all four methods put the way from the gaseous precursor to the film too far uphill, by a mean 1.6 to 1.9 eV a molecule (47% to 57% of the mean size). Their spread doesn't show this error, and how it's shared among the steps is unknown.", "That check is of clean faces. Among spectators only two values were checked, water's binding among O on Ru and CO's barrier to burning among O on Rh (with 0.44 of a layer, against the measured 0.5), and the mean absolute error was 0.18 eV (20% of the mean size) in rev-vdW-DF2, 0.33 (37%) in r²SCAN+rVV10, 0.18 (21%) in optB88-vdW and 0.27 (30%) in RPBE. These are too few for a pass.", "A lower arrangement may exist. A fragment that is no step's reactant has seldom had such a start.", "Of 161 random states and tops on covered faces, a search twice as long from another seed found one lower by over 0.1 eV for 29 (18%), by 1.12 eV at most, and only a higher one for 25. It found one for 1 of the 2 that had none.", "In 14 random cases with no spin in the narrower cells, VASP's r²SCAN+rVV10 gave the saddles' heights over their two ends within 0.008 eV of this program's on average (1.0% of their mean size), and 0.04 eV at worst."], "outcome": "The top is a saddle that was converged on DFT's forces, with a negative curvature along its mode. DFT relaxations from its two sides gave the structures before and after it. Those could stop at 0.05 eV/Å, so either may be a shelf and no true minimum.", "top_above_the_reactants_eV": {"covered": {"rev-vdW-DF2": 0.6, "r²SCAN+rVV10": 0.58, "optB88-vdW": 0.66, "RPBE": 0.65, "range": "0.08 eV, 13% of their mean size (0.08 eV without RPBE)"}}, "top_above_the_free_molecule_eV": {"covered": {"rev-vdW-DF2": -0.94, "r²SCAN+rVV10": -1.31, "optB88-vdW": -0.98, "RPBE": 1.98, "range": "3.29 eV, 253% of their mean size (0.37 eV without RPBE)", "signs": "differ, but only by RPBE's"}}, "rates": {"about": "By transition-state theory, at kT/h over the highest in free energy of the top and the two sides, with no tunnelling, diffusion or count of equivalent paths. Where two fragments meet, a constant is per site, and is to be multiplied by both coverages. The adsorbate's atoms vibrate harmonically on a rigid slab, with imaginary modes and those under 50 cm⁻¹ raised to that, which understates the entropy of what is loosely bound. They leave out the layer's own vibrations and the entropy of its arrangements. The products apart have no energy here, so no rise to them is counted.", "°C": [200, 300, 400], "forward": {"rev-vdW-DF2_zero_point_change_to_the_top_eV": -0.2, "rev-vdW-DF2_prefactor_over_the_top_at_300_°C_per_s": "1.3e+13", "log10_rate_constant_per_s": {"rev-vdW-DF2": [8.9, 9.7, 10.2], "r²SCAN+rVV10": [9.0, 9.8, 10.4], "optB88-vdW": [8.2, 9.1, 9.8], "RPBE": [8.3, 9.2, 9.9], "range": [0.8, 0.7, 0.6], "range_without_RPBE": [0.8, 0.7, 0.6]}}, "from_the_gas": {"about": "Of an ideal gas that is trapped at every collision, and then either leaves or takes this step, on 15 sites a nm². It assumes a free way to where the path begins, which may be a ready hole in the layer, so the real chance may be orders of magnitude lower.", "collisions_per_site_and_s_at_10_Pa": [4700.0, 4300.0, 4000.0], "log10_chance_per_collision_if_the_way_in_is_free": {"rev-vdW-DF2": [0.0, 0.0, 0.0], "r²SCAN+rVV10": [0.0, 0.0, 0.0], "optB88-vdW": [0.0, 0.0, 0.0], "RPBE": [-25.6, -22.1, -19.6], "range": [25.6, 22.1, 19.6], "range_without_RPBE": [0.0, 0.0, 0.0]}}}, "in_rev-vdW-DF2": {"apart": {"Ru(cymene)(tmm)*": "Ru to 2 Ru; C to 2 Ru; H to 1 Ru"}, "along_the_path": {"before": {"eV_against_the_top_on_the_structures_mesh": -0.08, "parting_C9–H10_Å": 1.24, "bonded": "C to 1 Ru (×2)"}, "top": {"eV_against_the_top_on_the_structures_mesh": 0.0, "parting_C9–H10_Å": 1.59, "bonded": "Ru to 1 Ru; C to 1 Ru (×2); H to 1 Ru"}, "after": {"eV_against_the_top_on_the_structures_mesh": -0.12, "parting_C9–H10_Å": 2.28, "bonded": "Ru to 1 Ru; C to 1 Ru (×2); H to 1 Ru"}}, "at_the_top": {"bonds_to_the_slab_Å": {"Ru1–Ru(s)": [3.06], "C2–Ru(s)": [2.12], "C9–Ru(s)": [2.09], "H10–Ru(s)": [1.98]}, "own_bonds_Å": {"Ru1–C5": 2.21, "C2–C5": 1.51, "Ru1–C6": 2.19, "C5–C6": 1.41, "Ru1–C9": 2.32, "C5–C9": 1.46, "Ru1–H10": 1.76, "Ru1–C16": 2.38, "C12–C16": 1.5, "Ru1–C17": 2.28, "C16–C17": 1.42, "Ru1–C19": 2.3, "C17–C19": 1.42, "Ru1–C21": 2.38, "C19–C21": 1.41, "C21–C22": 1.52, "C22–C24": 1.52, "C22–C28": 1.53, "Ru1–C32": 2.31, "C21–C32": 1.42, "Ru1–C34": 2.34, "C16–C34": 1.41, "C32–C34": 1.42}, "bader_charge_e": 0.1, "bader_charges_e": {"Ru1": 0.52, "C2": -0.22, "C5": -0.06, "C6": -0.11, "C9": -0.26, "C12": 0.04, "C16": -0.03, "C17": -0.07, "C19": -0.07, "C21": -0.03, "C22": 0.08, "C24": 0.02, "C28": 0.02, "C32": -0.11, "C34": -0.08}, "work_function_eV": {"the_layer_alone": 5.69, "with_it": 3.84}, "wavenumbers_cm-1": "594i 34 48 50 75 80 83 104 108 127 164 183 206 224 234 243 260 273 291 296 321 336 343 370 372 392 412 431 474 503 536 549 581 604 610 627 639 678 792 797 822 828 872 882 890 904 912 942 956 965 979 994 1006 1018 1039 1067 1078 1096 1110 1112 1115 1150 1187 1201 1263 1265 1270 1271 1298 1298 1321 1327 1349 1362 1365 1371 1387 1425 1425 1435 1439 1445 1447 1478 1487 1527 2629 2770 2880 2899 2935 2942 2965 2982 2992 2998 3010 3016 3034 3053 3059 3076 3085 3091 3105", "to_the_nearest_spectators_Å": ["H33–O(l) 2.24", "H13–O(l) 2.30", "H29–O(l) 2.50"]}}, "notes": ["The clean face's top is no saddle.", "Where a top lies below the reactants or the products, the barrier is only the rise to the higher of those.", "In RPBE the reactant lies above the free molecule at this structure, so barriers and rates from that state mean little there."], "doubts": ["The barrier to getting through the layer from the gas has no estimate here, and may be what limits this step."], "run_times": ["a search for a fragment's layers with the learned potential PET-MAD (137 atoms): 3,325 s on 16 vCPUs (AMD EPYC).", "anneals by molecular dynamics, and relaxations with a learned potential, and not DFT (108 atoms): 91 s on one shared H100.", "relaxations with a learned potential, and not DFT (108 atoms): 1 s on one shared H100.", "rev-vdW-DF2 relaxation of a slab in our DFT code, 4 runs (108 atoms): 76 to 169 s each on 16 vCPUs (AMD EPYC).", "rev-vdW-DF2 single point on a slab in our DFT code, with a search for lower electronic states, 4 runs (108 to 143 atoms): 48 to 832 s each on 16 vCPUs (AMD EPYC).", "a search for a fragment's poses with the learned potential PET-MAD (135 atoms): 1,266 s on 16 vCPUs (AMD EPYC).", "a search for a step's saddles with the learned potential PET-MAD, 2 runs (135 to 143 atoms): 3,006 to 4,513 s each on 16 vCPUs (AMD EPYC, Intel Xeon).", "a search for a fragment's poses among spectators with the learned potential PET-MAD (143 atoms): 604 s on 16 vCPUs (AMD EPYC).", "rev-vdW-DF2 search for a saddle and its ends in our DFT code, with the learned potential PET-MAD choosing the steps (143 atoms): 1,650 s on 16 vCPUs (Intel Xeon).", "r²SCAN+rVV10 single point on a slab in our DFT code, with a search for lower electronic states, 2 runs (108 to 143 atoms): 403 to 791 s each on 16 vCPUs (AMD EPYC, Intel Xeon).", "optB88-vdW single point on a slab in our DFT code, with a search for lower electronic states, 2 runs (108 to 143 atoms): 111 to 280 s each on 16 vCPUs (AMD EPYC, Intel Xeon).", "RPBE single point on a slab in our DFT code, with a search for lower electronic states, 2 runs (108 to 143 atoms): 74 to 216 s each on 16 vCPUs (AMD EPYC, Intel Xeon).", "rev-vdW-DF2 force constants of an adsorbate by finite differences in our DFT code, 6 runs (143 atoms): 1,282 to 3,495 s each on 16 vCPUs (AMD EPYC, Intel Xeon)."]}